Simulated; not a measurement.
{"formula": "CuAl2", "space_group": "I4/mcm", "property": "the elastic constants, and the bulk, shear and Young's moduli", "method": {"name": "small strains, starting from the crystal as relaxed in optB88-vdW", "program": "VASP 6.6.1", "run_in": "optB88-vdW", "as_run": ["VASP strained the relaxed crystal, in optB88-vdW."], "in_general": "The cell is strained slightly along each independent direction, its atoms are relaxed, and the elastic constants are read from the stresses, in the ground state's own method and magnetic order. The moduli are Hill's means for a dense polycrystal at 0 K. They say how a perfect crystal gives at first, and nothing of when it yields or breaks. Our DFT code, VASP or ABINIT gives the forces and stresses, and our own scripts fit the constants to them. Outside our DFT code they also relax the atoms, and they correct VASP's stress for its cutoff."}, "notes": ["VASP strained the relaxed crystal, in optB88-vdW."], "values": {"bulk_modulus_in_GPa": 94, "shear_modulus_in_GPa": 36, "Young's_modulus_in_GPa": 96}, "structure": {"cell": {"a": 6.088, "c": 4.845}, "sites": [["Cu", "4a", 0, 0, 0.25], ["Al", "8h", 0.1571, 0.6571, 0]], "relaxed_in": "optB88-vdW", "starting_structure": "a measured one from the Crystallography Open Database"}, "notes_on_the_results": {"notes": ["Elastic constants in GPa (atoms relaxed under strains of about 2%, x along a and y in the plane of a and b): C₁₁ = 169, C₁₂ = 58.0, C₁₃ = 53.0, C₃₃ = 180, C₄₄ = 19.9, C₆₆ = 42.8.", "A polycrystal, by Hill's mean: bulk modulus 94.0 GPa, shear modulus 35.9 GPa, Young's modulus 95.6 GPa, Poisson's ratio 0.33."]}, "run_times": {"this_calculation": ["The learned potential PET-OMat, finite-difference Hessian to precondition DFT's relaxation, 4 runs (6 atoms): 13 to 16 s each on 4 vCPUs (AMD EPYC), summing to 58 s.", "VASP, optB88-vdW relaxation in a fixed cell for the elastic constants, 4 runs (6 atoms, 14×14×14 k-mesh, 3 steps): 4.2 to 9.5 min each on 16 vCPUs, summing to 25 min.", "Together these used 6.7 vCPU-hours."]}}